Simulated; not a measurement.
{"formula": "Y2Mn2C3", "space_group": "C2/m", "property": "plasma frequency and Fermi velocity", "method": {"name": "r²SCAN", "program": "The DFT code and BoltzTraP2 26.3.1", "known_error": "In our tests on 28 metals, its plasma frequencies missed the measured ones by 13% in the median and were mostly too high, most of all in the magnets Fe and FeSn, at 1.7 and 2.6 times the measured."}, "notes": ["BoltzTraP2 interpolated the bands from 641 irreducible k-points. The sums over the Fermi surface are at 300 K, without spin–orbit coupling. The plasma frequency is Drude's, unscreened. All electrons are taken to have one mean free path λ, which isn't calculated. Correlations that make electrons heavier are left out.", "These are the figures of the magnetic order that is given, and can change much with that order.", "The remaining notes are on the crystal's structure and ground state.", "r²SCAN can give a metal moments that are too large, or that the real one lacks, and can choose the wrong order."], "values": {"plasma_frequency_eV": 2.89, "rms_fermi_velocity_1e5_m_per_s": 3.53, "resistivity_times_mean_free_path_1e-16_ohm_m2": 21.8, "lowest_plasma_frequency_eV": 1.67, "highest_plasma_frequency_eV": 4.25, "resistivity_times_mean_free_path_along_best_axis_1e-16_ohm_m2": 10.6, "resistivity_times_mean_free_path_along_worst_axis_1e-16_ohm_m2": 54.8}, "structure": {"cell": {"a": 10.329, "b": 3.363, "c": 6.19, "beta": 123.27}, "sites": [["Y", "4i", 0.4265, 0, 0.6664], ["Mn", "4i", 0.1995, 0, 0.0826], ["C", "2a", 0, 0, 0], ["C", "4i", 0.1922, 0, 0.7433]], "relaxed_in": "r²SCAN", "starting_structure": "a calculated one from the Open Quantum Materials Database"}, "ground_state": {"method": "r²SCAN", "program": "dft", "energy_above_hull_meV_per_atom": 59, "magnetic_order": "antiferromagnetic"}, "notes_on_the_results": {"notes": ["The plasma frequency is 4.25 eV along b, 2.03 at 20° from the normal to the ab plane and 1.67 along [10−1], with a root mean square of 2.89. On their own k-mesh, these sums have 0.33 states per eV and atom at the Fermi level.", "The resistivity times λ is 10.6 × 10⁻¹⁶ Ω m² along b, 39.2 at 15° from the normal to the ab plane and 54.8 at 15° from a, with a harmonic mean of 21.8.", "The remaining notes are on the crystal's structure and ground state.", "Another structure of this formula, one built by analogy with a form of Y₂Cr₂C₃, in space group C2/m too but with its atoms arranged differently, lies 31 meV per atom below the crystal."]}, "run_times": {"this_property": ["r²SCAN single point with band energies, 3 runs (7 atoms, 1,080 k-points, spin-polarised): from 21 s (bands at 238 k-points) to 37 s (bands at 320 k-points) on 16 vCPUs, summing to 88 s.", "BoltzTraP2, band interpolation and Boltzmann transport, 2 runs (7 atoms, 8 bands): 7 s (238 irreducible k-points) and 8 s (641 irreducible k-points) on 4 vCPUs (AMD EPYC).", "Together these used 24 vCPU-minutes."]}}